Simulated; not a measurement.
{"formula": "CuFe2S3", "space_group": "Pnma", "property": "infrared spectrum", "method": {"name": "r²SCAN, from the harmonic vibrations at Γ and the Born charges, with those charges from Berry phases, and with the electronic permittivity in HSE06", "program": "dft", "known_error": "In our tests of r²SCAN on 200 measured infrared and Raman lines of 41 crystals, half of the frequencies were within 1.6% and nine in ten within 7%, soft ones worst, but no intensity was compared with a measurement; none of those tests was on a magnet."}, "notes": ["In our tests HSE06's electronic permittivity was 5% below the measured one in MnO, and 7 to 25% below PBEsol+U's in four oxides.", "By symmetry, the optical modes are 10Ag + 8B1g + 10B2g + 8B3g, seen in Raman spectra alone; 9B1u + 7B2u + 9B3u, seen in infrared spectra alone; and 8Au, seen in neither.", "Only a few kinds of bond are examined in naming a mode's motion, so it may also stretch others.", "The lines are at their harmonic, transverse frequencies. Stability away from Γ wasn't calculated. Intensities are areas, averaged over directions and for a mole of the formula as it's written. A relative one has the largest as 100, and is null where symmetry forbids the line. Brackets give the direction of the field that is absorbed. Only the main shares of the kinetic energy are given.", "The remaining notes are on the crystal's structure and ground state.", "r²SCAN's large moments can open a gap in a chalcogenide or pnictide of Fe, Co or Ni that is really a metal, as FeSe is, though a real gap may also be over twice as wide.", "r²SCAN can choose the wrong magnetic order, or give one to a crystal that really has none."], "caution": "Some of these results are doubtful; see the notes after them.", "structure": {"cell": {"a": 6.224, "b": 11.027, "c": 6.426}, "sites": [["Cu", "4c", 0.1194, 0.25, 0.0812], ["Fe", "8d", 0.1326, 0.0858, 0.5829], ["S", "4c", 0.2548, 0.25, 0.4103], ["S", "8d", 0.2357, 0.5857, 0.4104]], "relaxed_in": "r²SCAN", "starting_structure": "a measured one from the Crystallography Open Database"}, "values": {"infrared_active_lines": 25, "strongest_line_cm-1": 357, "its_intensity_km_per_mol": 324, "total_intensity_km_per_mol": 1513, "highest_polar_longitudinal_frequency_cm-1": 407, "lines": [{"frequency_cm-1": 62, "symmetry": "Ag", "relative_intensity": null, "raman_active": true, "kinetic_energy": "Cu 43%, S 35%, Fe 23%"}, {"frequency_cm-1": 64, "symmetry": "B2u (∥ b)", "relative_intensity": 0, "raman_active": false, "kinetic_energy": "Fe 62%, S 34%"}, {"frequency_cm-1": 67, "symmetry": "B2g", "relative_intensity": null, "raman_active": true, "kinetic_energy": "Cu 58%, S 26%, Fe 16%"}, {"frequency_cm-1": 71, "symmetry": "Au", "relative_intensity": null, "raman_active": false, "kinetic_energy": "Cu 52%, Fe 24%, S 24%"}, {"frequency_cm-1": 74, "symmetry": "Ag", "relative_intensity": null, "raman_active": true, "kinetic_energy": "Cu 57%, S 26%, Fe 17%"}, {"frequency_cm-1": 75, "symmetry": "B3g", "relative_intensity": null, "raman_active": true, "kinetic_energy": "Cu 43%, S 29%, Fe 28%"}, {"frequency_cm-1": 76, "symmetry": "Au", "relative_intensity": null, "raman_active": false, "kinetic_energy": "Fe 69%, S 29%"}, {"frequency_cm-1": 84, "symmetry": "B1u (∥ c)", "relative_intensity": 0, "raman_active": false, "kinetic_energy": "Cu 46%, Fe 32%, S 22%"}, {"frequency_cm-1": 84, "symmetry": "B3u (∥ a)", "relative_intensity": 0, "raman_active": false, "kinetic_energy": "Cu 68%, S 20%"}, {"frequency_cm-1": 91, "symmetry": "B1g", "relative_intensity": null, "raman_active": true, "kinetic_energy": "Cu 65%, S 19%, Fe 16%"}, {"frequency_cm-1": 95, "symmetry": "Au", "relative_intensity": null, "raman_active": false, "kinetic_energy": "Fe 57%, S 32%"}, {"frequency_cm-1": 99, "symmetry": "B3u (∥ a)", "relative_intensity": 0, "raman_active": false, "kinetic_energy": "Cu 41%, Fe 36%, S 23%"}, {"frequency_cm-1": 101, "symmetry": "B1g", "relative_intensity": null, "raman_active": true, "kinetic_energy": "Fe 57%, S 40%"}, {"frequency_cm-1": 103, "symmetry": "B1u (∥ c)", "relative_intensity": 0, "raman_active": false, "kinetic_energy": "Fe 45%, Cu 31%, S 25%"}, {"frequency_cm-1": 105, "symmetry": "B2g", "relative_intensity": null, "raman_active": true, "kinetic_energy": "Cu 49%, Fe 27%, S 24%"}, {"frequency_cm-1": 106, "symmetry": "B3g", "relative_intensity": null, "raman_active": true, "kinetic_energy": "Fe 39%, Cu 35%, S 26%"}, {"frequency_cm-1": 109, "symmetry": "B2u (∥ b)", "relative_intensity": 0, "raman_active": false, "kinetic_energy": "Cu 46%, Fe 38%, S 16%"}, {"frequency_cm-1": 112, "symmetry": "Ag", "relative_intensity": null, "raman_active": true, "kinetic_energy": "Fe 44%, S 33%, Cu 23%"}, {"frequency_cm-1": 117, "symmetry": "B2g", "relative_intensity": null, "raman_active": true, "kinetic_energy": "Fe 51%, S 34%"}, {"frequency_cm-1": 126, "symmetry": "B3g", "relative_intensity": null, "raman_active": true, "kinetic_energy": "Fe 68%, S 32%"}, {"frequency_cm-1": 130, "symmetry": "Ag", "relative_intensity": null, "raman_active": true, "kinetic_energy": "Fe 55%, Cu 25%, S 20%"}, {"frequency_cm-1": 131, "symmetry": "B1g", "relative_intensity": null, "raman_active": true, "kinetic_energy": "Fe 66%, S 25%"}, {"frequency_cm-1": 137, "symmetry": "B3u (∥ a)", "relative_intensity": 0, "raman_active": false, "kinetic_energy": "Fe 57%, S 33%"}, {"frequency_cm-1": 140, "symmetry": "B1g", "relative_intensity": null, "raman_active": true, "kinetic_energy": "Fe 57%, S 28%, Cu 15%"}, {"frequency_cm-1": 160, "symmetry": "B1u (∥ c)", "relative_intensity": 0, "raman_active": false, "kinetic_energy": "Cu 48%, Fe 31%, S 21%"}, {"frequency_cm-1": 163, "symmetry": "Au", "relative_intensity": null, "raman_active": false, "kinetic_energy": "Fe 50%, Cu 29%, S 21%"}, {"frequency_cm-1": 176, "symmetry": "B2g", "relative_intensity": null, "raman_active": true, "kinetic_energy": "Cu 45%, Fe 38%, S 16%"}, {"frequency_cm-1": 177, "symmetry": "B1u (∥ c)", "relative_intensity": 0, "raman_active": false, "kinetic_energy": "Fe 49%, Cu 37%"}, {"frequency_cm-1": 178, "symmetry": "B2u (∥ b)", "relative_intensity": 0, "raman_active": false, "kinetic_energy": "Fe 60%, Cu 23%, S 16%"}, {"frequency_cm-1": 188, "symmetry": "B3u (∥ a)", "relative_intensity": 0, "raman_active": false, "kinetic_energy": "Fe 55%, Cu 32%"}, {"frequency_cm-1": 190, "symmetry": "Ag", "relative_intensity": null, "raman_active": true, "kinetic_energy": "Fe 56%, Cu 27%, S 17%"}, {"frequency_cm-1": 191, "symmetry": "B3g", "relative_intensity": null, "raman_active": true, "kinetic_energy": "Fe 54%, S 26%, Cu 20%"}, {"frequency_cm-1": 205, "symmetry": "B2g", "relative_intensity": null, "raman_active": true, "kinetic_energy": "Fe 58%, S 22%, Cu 20%"}, {"frequency_cm-1": 245, "symmetry": "Au", "relative_intensity": null, "raman_active": false, "kinetic_energy": "S 87%"}, {"frequency_cm-1": 248, "symmetry": "B2u (∥ b)", "relative_intensity": 0, "raman_active": false, "kinetic_energy": "S 85%, Fe 15%", "motion": "stretches Fe–S"}, {"frequency_cm-1": 255, "symmetry": "B3u (∥ a)", "relative_intensity": 1, "raman_active": false, "kinetic_energy": "S 81%, Fe 18%", "motion": "stretches Fe–S"}, {"frequency_cm-1": 261, "symmetry": "B1u (∥ c)", "relative_intensity": 0, "raman_active": false, "kinetic_energy": "S 84%"}, {"frequency_cm-1": 266, "symmetry": "B1g", "relative_intensity": null, "raman_active": true, "kinetic_energy": "S 88%", "motion": "stretches Cu–S"}, {"frequency_cm-1": 280, "symmetry": "Ag", "relative_intensity": null, "raman_active": true, "kinetic_energy": "S 86%", "motion": "stretches Cu–S"}, {"frequency_cm-1": 283, "symmetry": "B3u (∥ a)", "relative_intensity": 13, "raman_active": false, "kinetic_energy": "S 76%, Cu 21%", "motion": "stretches Cu–S"}, {"frequency_cm-1": 284, "symmetry": "Ag", "relative_intensity": null, "raman_active": true, "kinetic_energy": "S 75%", "motion": "stretches Cu–S"}, {"frequency_cm-1": 285, "symmetry": "B2g", "relative_intensity": null, "raman_active": true, "kinetic_energy": "S 83%", "motion": "stretches Cu–S"}, {"frequency_cm-1": 289, "symmetry": "B1u (∥ c)", "relative_intensity": 21, "raman_active": false, "kinetic_energy": "S 82%", "motion": "stretches Cu–S"}, {"frequency_cm-1": 291, "symmetry": "B1g", "relative_intensity": null, "raman_active": true, "kinetic_energy": "S 56%, Fe 44%", "motion": "stretches Fe–S"}, {"frequency_cm-1": 294, "symmetry": "B3g", "relative_intensity": null, "raman_active": true, "kinetic_energy": "S 57%, Fe 43%", "motion": "stretches Fe–S"}, {"frequency_cm-1": 298, "symmetry": "B2u (∥ b)", "relative_intensity": 35, "raman_active": false, "kinetic_energy": "S 64%, Fe 33%", "motion": "stretches Fe–S and Cu–S"}, {"frequency_cm-1": 300, "symmetry": "Ag", "relative_intensity": null, "raman_active": true, "kinetic_energy": "S 64%, Fe 35%", "motion": "stretches Fe–S"}, {"frequency_cm-1": 304, "symmetry": "Au", "relative_intensity": null, "raman_active": false, "kinetic_energy": "S 60%, Fe 39%", "motion": "stretches Fe–S"}, {"frequency_cm-1": 305, "symmetry": "B2g", "relative_intensity": null, "raman_active": true, "kinetic_energy": "S 63%, Fe 35%", "motion": "stretches Fe–S"}, {"frequency_cm-1": 308, "symmetry": "B1u (∥ c)", "relative_intensity": 76, "raman_active": false, "kinetic_energy": "S 67%, Fe 33%", "motion": "stretches Fe–S"}, {"frequency_cm-1": 311, "symmetry": "B3u (∥ a)", "relative_intensity": 0, "raman_active": false, "kinetic_energy": "S 70%, Fe 27%", "motion": "stretches Fe–S and Cu–S"}, {"frequency_cm-1": 315, "symmetry": "B3g", "relative_intensity": null, "raman_active": true, "kinetic_energy": "S 65%, Fe 34%", "motion": "stretches Fe–S"}, {"frequency_cm-1": 319, "symmetry": "B2g", "relative_intensity": null, "raman_active": true, "kinetic_energy": "S 69%, Fe 30%", "motion": "stretches Fe–S"}, {"frequency_cm-1": 331, "symmetry": "B1u (∥ c)", "relative_intensity": 34, "raman_active": false, "kinetic_energy": "S 73%, Fe 24%", "motion": "stretches Fe–S"}, {"frequency_cm-1": 335, "symmetry": "B2g", "relative_intensity": null, "raman_active": true, "kinetic_energy": "S 78%, Fe 19%", "motion": "stretches Fe–S and Cu–S"}, {"frequency_cm-1": 336, "symmetry": "Ag", "relative_intensity": null, "raman_active": true, "kinetic_energy": "S 69%, Fe 30%", "motion": "stretches Fe–S"}, {"frequency_cm-1": 337, "symmetry": "B3u (∥ a)", "relative_intensity": 14, "raman_active": false, "kinetic_energy": "S 73%, Fe 27%", "motion": "stretches Fe–S"}, {"frequency_cm-1": 343, "symmetry": "B3g", "relative_intensity": null, "raman_active": true, "kinetic_energy": "S 85%, Fe 15%", "motion": "stretches Fe–S"}, {"frequency_cm-1": 350, "symmetry": "Au", "relative_intensity": null, "raman_active": false, "kinetic_energy": "S 73%, Fe 27%", "motion": "stretches Fe–S"}, {"frequency_cm-1": 357, "symmetry": "B2u (∥ b)", "relative_intensity": 100, "raman_active": false, "kinetic_energy": "S 74%, Fe 26%", "motion": "stretches Fe–S"}, {"frequency_cm-1": 373, "symmetry": "B1g", "relative_intensity": null, "raman_active": true, "kinetic_energy": "S 70%, Fe 30%", "motion": "stretches Fe–S"}, {"frequency_cm-1": 375, "symmetry": "B3g", "relative_intensity": null, "raman_active": true, "kinetic_energy": "S 81%, Fe 19%", "motion": "stretches Fe–S"}, {"frequency_cm-1": 376, "symmetry": "Au", "relative_intensity": null, "raman_active": false, "kinetic_energy": "S 75%, Fe 25%", "motion": "stretches Fe–S"}, {"frequency_cm-1": 377, "symmetry": "B2u (∥ b)", "relative_intensity": 14, "raman_active": false, "kinetic_energy": "S 76%, Fe 24%", "motion": "stretches Fe–S"}, {"frequency_cm-1": 381, "symmetry": "B2g", "relative_intensity": null, "raman_active": true, "kinetic_energy": "S 84%, Fe 16%", "motion": "stretches Fe–S"}, {"frequency_cm-1": 383, "symmetry": "B1u (∥ c)", "relative_intensity": 82, "raman_active": false, "kinetic_energy": "S 76%, Fe 24%", "motion": "stretches Fe–S"}, {"frequency_cm-1": 383, "symmetry": "B3u (∥ a)", "relative_intensity": 74, "raman_active": false, "kinetic_energy": "S 76%, Fe 24%", "motion": "stretches Fe–S"}, {"frequency_cm-1": 395, "symmetry": "B1g", "relative_intensity": null, "raman_active": true, "kinetic_energy": "S 74%, Fe 26%", "motion": "stretches Fe–S"}, {"frequency_cm-1": 398, "symmetry": "Ag", "relative_intensity": null, "raman_active": true, "kinetic_energy": "S 76%, Fe 24%", "motion": "stretches Fe–S"}]}, "ground_state": {"method": "r²SCAN", "program": "dft", "energy_above_hull_meV_per_atom": 0, "magnetic_order": "antiferromagnetic"}, "notes_on_the_results": {"notes": ["The second strongest line, at 383 cm⁻¹, is 82% as strong as the strongest, so a small error could make them change places.", "The Born charges, as means over directions and each element's atoms, are 0.61 for Cu, 2.06 for Fe and −1.58 for S. A line's dipole needn't follow from the mean Born charges, since their principal values run from 1.51 to 2.99 for Fe and from −3.01 to −0.48 for S."]}, "run_times": {"this_property": ["r²SCAN finite-difference Γ-point phonons with their ground state (24 atoms, 75 k-points, spin-polarised): 26 min on 16 vCPUs (Intel Xeon).", "r²SCAN single point with Berry-phase polarisation, 21 runs (24 atoms, 144 k-points, spin-polarised): 74 s to 3.3 min each on 16 vCPUs, summing to 45 min.", "HSE06 single point (24 atoms, 18 k-points, spin-polarised): 1.7 min on 16 vCPUs (Intel Xeon).", "HSE06 DFPT permittivity and Born charges with their ground state (24 atoms, 18 k-points, further k-points of its own for the field's response, spin-polarised): 27 min on 32 vCPUs (Intel Xeon).", "Together these used 34 vCPU-hours."]}}